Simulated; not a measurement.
{"formula": "Nb8C2N", "space_group": "C2/m", "property": "Bader charges", "method": {"name": "r²SCAN, with Bader's analysis of the density", "program": "our DFT code", "known_error": "In our tests on over 100 crystals, our DFT code's and VASP's mean charges of an element differed by 0.01 e in the median, and by about 0.3 e at most, in perchlorates, where our DFT code's match a calculation with all the electrons."}, "notes": ["Sites are numbered by element in the order of the structure's list, and are given only where an element's atoms differ by 0.05 e or more.", "A Bader charge is not an oxidation state: in a salt it's usually smaller, and in an alloy it also counts how the atoms share the space.", "Our own script averages the atoms' charges, and gives any maximum of the density on a bond between two like atoms of a non-metal or metalloid to those atoms.", "Electrons between the atoms, as in an electride, count as an atom's unless the density has a maximum there."], "values": {"mean_charges_e": {"Nb": 0.71, "C": -1.95, "N": -1.8}, "charges_of_unlike_sites_e": {"Nb1": 0.52, "Nb2": 1.04, "Nb3": 0.64}, "mean_basin_volumes_Å3": {"Nb": 16.4, "C": 11.6, "N": 9.8}}, "structure": {"cell": {"a": 9.663, "b": 7.339, "c": 4.64, "beta": 92.43}, "sites": [["Nb", "4i", 0.1602, 0, 0.7203], ["Nb", "4i", 0.3888, 0, 0.2426], ["Nb", "8j", 0.116, 0.2116, 0.2387], ["C", "4i", 0.3851, 0, 0.7392], ["N", "2a", 0, 0, 0]], "relaxed_in": "r²SCAN", "starting_structure": "a calculated one from the Alexandria database"}, "ground_state": {"method": "r²SCAN", "program": "our DFT code", "energy_above_hull_meV_per_atom": 83, "magnetic_order": "none"}, "run_times": {"this_property": ["Our DFT code, r²SCAN single point with Bader charges (11 atoms, 576 k-points): 20 s on 16 vCPUs (Intel Xeon)."]}}